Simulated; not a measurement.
{"formula": "RhV2Se4", "space_group": "C2/m", "property": "electric field gradients and quadrupole couplings", "method": {"name": "r²SCAN", "program": "dft", "known_error": "In our tests on 74 crystals, none a known magnet or with a U, 83 quadrupole couplings lay typically 10% from the measured ones, but small ones can be far off, and in four salts with nearly degenerate d orbitals Fe's Mössbauer splittings were mostly 1.6 to 3 times too large."}, "notes": ["The gradients are for atoms at rest. Vzz is the tensor's principal value of largest size. A coupling is the size of eQVzz/h, for the isotope's tabulated quadrupole moment Q (Stone, IAEA, INDC(NDS)-0833, 2021). A site's number counts its element's sites in the structure's order.", "The gradients are those of the magnetic state, whose order, uneven filling of the orbitals or slight distortion can give a site a gradient or an asymmetry that the structure's symmetry forbids. Where it makes a site's atoms differ, the largest is given. An NQR line leaves out the hyperfine field of that order, which would split it.", "The remaining notes are on the crystal's structure and ground state.", "Without a U, r²SCAN can turn an insulating sulfide or selenide with moments into a metal, as r²SCAN did GaV₄S₈ in our tests, though most such metals had no gap in HSE06 either.", "r²SCAN can give a metal moments that are too large, or that the real one lacks, and can choose the wrong order."], "caution": "Some of these results are doubtful; see the notes after them.", "values": {"sites": {"Rh": {"Vzz_1e21_V_per_m2": 3.89, "asymmetry": 0.79}, "V": {"Vzz_1e21_V_per_m2": 1.75, "asymmetry": 0.93, "Vzz_axis": "towards a neighbouring Se", "isotope": "51V", "quadrupole_coupling_size_MHz": 2.21, "highest_NQR_line_MHz": 0.429}, "Se1": {"Vzz_1e21_V_per_m2": 12.1, "asymmetry": 0.25}, "Se2": {"Vzz_1e21_V_per_m2": -15.5, "asymmetry": 0.19}}}, "structure": {"cell": {"a": 12.921, "b": 3.592, "c": 6.288, "beta": 116.13}, "sites": [["Rh", "2a", 0, 0, 0], ["V", "4i", 0.2613, 0, 0.3037], ["Se", "4i", 0.1099, 0, 0.4436], ["Se", "4i", 0.365, 0, 0.0223]], "relaxed_in": "r²SCAN", "starting_structure": "a calculated one, made by putting other elements into a structure from the Materials Project or the Crystallography Open Database and relaxing it with the learned potential PET-OMat"}, "ground_state": {"method": "r²SCAN", "program": "dft", "energy_above_hull_meV_per_atom": 42, "magnetic_order": "antiferromagnetic"}, "notes_on_the_results": {"notes": ["By Löwdin's projections, V's d orbitals hold 3.81 electrons, and dxy + dx²−y² − (dxz + dyz)/2 − dz² is +0.11, with z along the axis of Vzz. These counts move charge from anions to cations, so they compare only between sites with like neighbours, and to about 0.03 electron. A positive imbalance makes Vzz more positive, but uneven p orbitals, which aren't counted, often outweigh it.", "At Rh, Se1 and Se2, a coarser mesh of k-points may change the gradient by up to a quarter, or by 0.04 × 10²¹ V/m² where it is small.", "Where the asymmetry is near 1, Vzz's sign and axis say little.", "The remaining notes are on the crystal's structure and ground state.", "In its magnetic order, a distortion strains the crystal by up to 0.3% and shifts atoms by up to 0.04 Å, which is averaged out in the structure that is given."]}, "run_times": {"this_property": ["r²SCAN single point with electric field gradients, 2 runs (14 atoms, spin-polarised): 63 s (336 k-points) and 1.9 min (720 k-points) on 16 vCPUs (AMD EPYC).", "r²SCAN single point (14 atoms, 336 k-points, spin-polarised): 1.7 min on 16 vCPUs (AMD EPYC).", "Together these used 74 vCPU-minutes."]}}